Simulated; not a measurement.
{"formula": "MgZnSe2", "space_group": "Pmn2_1", "property": "point defect", "of": {"defect": "Zn on Mg's site"}, "method": {"name": "r²SCAN+rVV10 supercell at one k-point, searched from several starting structures in PBEsol, corrected for its size, and set against HSE06's band edges", "program": "VASP 6.6.1, with our DFT code for the band edges and the permittivity, and pydefect 0.10.1 for the correction", "known_error": "This sort of defect wasn't checked systematically, but donors' levels deeper than 0.1 eV were 0.4 eV from measured ones on average, and anion vacancies' 0.6 eV; formation energies were 0.5 eV off for Schottky and Frenkel pairs, nearly all in halides, and a like calculation of neutral oxygen vacancies was 0.8 eV off."}, "notes": ["Charges from +2 to −2 were calculated, in a supercell of 48 atoms whose images lie 10.0 Å apart. There, at one mean-value k-point, away from Γ, VASP relaxed 18 defect structures with PBEsol, and then, with r²SCAN+rVV10, the best at each charge that the defect held. A relaxation stops, often at its first step in the second functional, once it is predicted to gain under 4 meV more in the first or 8 meV in the second, and that gain is counted. One that runs out of steps may have up to 50 meV left. The size correction (after Kumagai and Oba) uses a static permittivity of 7.8 to 8.0 by axis.", "An electron that might trap itself beside it wasn't sought. Only the nearest neighbours are listed, so longer bonds may be left out. HSE06 often makes so wide a gap too narrow, by a few tenths of an eV or, in the widest, by over 2 eV, so levels may lie further from one edge or both than is given, and one just inside the true gap may be missed. The edges' error also passes into the formation energies of charged states, and of those with a shallow or localised carrier.", "The remaining notes are on the crystal's structure and ground state.", "The gap in r²SCAN+rVV10 is typically 20 to 30% too narrow, by our tests."], "caution": "Some of these results are doubtful; see the notes after them.", "values": {"host_band_gap_eV": 2.98, "stable_charges": [0], "transition_levels": [], "formation_energy_with_fermi_level_at_valence_band_top_eV": {"0": -0.02}, "formation_energy_with_fermi_level_in_mid_gap_eV": -0.02, "growth_for_these_energies": {"favours_the_defect": "most", "chemical_potentials_from_elements_at_0_K_eV": {"Zn": 0.0, "Mg": -1.29}, "in_equilibrium_with": ["the phases into which the crystal would decompose, in its place", "solid MgSe from the Materials Project", "solid ZnSe from the Materials Project"]}}, "structure": {"cell": {"a": 4.08, "b": 8.203, "c": 5.783}, "sites": [["Mg", "2a", 0, 0.1315, 0], ["Zn", "2a", 0, 0.6188, 0.004], ["Se", "2a", 0, 0.3832, 0.264], ["Se", "2a", 0, 0.8679, 0.2374]], "relaxed_in": "r²SCAN+rVV10", "starting_structure": "a calculated one from the Alexandria database"}, "ground_state": {"method": "r²SCAN+rVV10", "program": "our DFT code", "energy_above_hull_meV_per_atom": 25, "magnetic_order": "none"}, "notes_on_the_results": {"notes": ["Aligned by the mean electrostatic potential, HSE06's valence-band top lies 0.34 eV below r²SCAN+rVV10's, and its conduction-band bottom 0.16 eV above r²SCAN+rVV10's, whose gap is 2.48 eV with the supercell's settings. Unless it is said below, a deep level stays put while those edges move, so its depth changes by that edge's shift.", "The defect is neutral at every Fermi level, with no level in the gap.", "At a charge of 0, it has 4 Se at 2.46 Å, where Mg had 4 Se at 2.55 Å.", "These energies put the crystal 25 meV per atom above its competing phases of other formulas, which is within the functional's error, so it is taken as level with them, which narrows the chemical potentials' range or fixes them.", "With the Fermi level at the valence-band top, the formation energy is 1.11 eV at a charge of +2 and 7.43 eV at −2. By these runs those charges are never stable, and in a larger cell the defect may not keep them.", "When neutral it costs about nothing, so it mixes freely with the host.", "Another form of this crystal is 1 meV per atom lower, so this one may be unstable to a distortion that this supercell can't hold."]}, "run_times": {"this_property": ["Our DFT code, r²SCAN single point, 2 runs (8 atoms): 10 s (48 k-points) and 13 s (210 k-points) on 4 vCPUs.", "Our DFT code, r²SCAN single point with band energies, 3 runs (8 atoms): from 6 s (48 k-points, bands at 4 k-points) to 13 s (48 k-points, bands at 87 k-points) on 4 vCPUs (AMD EPYC), summing to 26 s.", "Our DFT code, HSE06 single point (8 atoms, 64 k-points): 44 s on 16 vCPUs (Intel Xeon).", "Our DFT code, r²SCAN DFPT Γ-point phonons, permittivity and Born charges with their ground state (8 atoms, 80 k-points, 350-point k-mesh for the density and further k-points of its own for the field's response): 2.2 min on 4 vCPUs (AMD EPYC 9R45).", "pydefect, finite-size charge corrections, 19 runs: 2 to 3 s each on 4 vCPUs, summing to 41 s.", "Its runs, timed or not, include those on the perfect crystal, and any on an element, but not those behind its hull of competing phases."]}}